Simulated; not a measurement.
{"formula": "Ba3SnO", "space_group": "Pm-3m", "property": "band gap", "method": {"name": "HSE06, without phonons or spin–orbit coupling, but for the values that name the coupling", "program": "dft", "known_error": "In our tests HSE06 closed several narrow gaps, of up to 0.3 eV, and an optical one of 0.75 eV. A zero can also be false where the real crystal has a lower symmetry."}, "notes": ["The calculation keeps the crystal's symmetry, so it could miss a gap that needs orbitals or charges to order, or atoms to pair."], "caution": "The crystal's structure or ground state is in some doubt; see the notes after the results.", "structure": {"cell": {"a": 5.436}, "sites": [["Ba", "3c", 0, 0.5, 0.5], ["Sn", "1a", 0, 0, 0], ["O", "1b", 0.5, 0.5, 0.5]], "relaxed_in": "r²SCAN+rVV10", "starting_structure": "a measured one from the Crystallography Open Database"}, "values": {"band_gap_eV": 0.0, "band_gap_with_spin_orbit_eV": 0.0}, "ground_state": {"method": "r²SCAN+rVV10", "program": "dft", "energy_above_hull_meV_per_atom": 0, "band_gap_eV": 0.0, "band_gap_with_spin_orbit_eV": 0.0, "magnetic_order": "none"}, "notes_on_the_results": {"notes": ["The valence and conduction bands overlap, by at least 0.24 eV.", "When HSE06 is made self-consistent with spin–orbit coupling, any gap is still under 0.05 eV.", "The remaining notes are on the crystal's structure and ground state.", "The ground state's bands, in r²SCAN+rVV10, touch or overlap only slightly, and that functional can close a real gap."]}, "run_times": {"this_property": ["HSE06 single point with band energies (5 atoms, 5×5×5 k-mesh, bands at 2 k-points): 19 s on 16 vCPUs (AMD EPYC).", "HSE06+SOC single point with band energies, 3 runs (5 atoms, 5×5×5 k-mesh): from 2.2 min (bands at 1 k-point) to 4.4 min (bands at 9 k-points) on 16 vCPUs (AMD EPYC), summing to 11 min.", "Together these used 3.0 vCPU-hours."]}}